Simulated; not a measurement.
{"material": "amorphous SiO₂/largely crystalline HfO₂ with an oxide layer of 75% Sn and 25% Ce", "family": "dipole layers between amorphous silica and largely crystalline hafnia", "design": {"dopant": "Sn", "codopant": "Ce", "share": 25}, "added_cations_1e14_per_cm2": {"Ce": 1.81, "Sn": 5.44}, "method": "Learned potentials made this structure. NEP89 quenched the two films, and PET-MAD relaxed them, and then, with every mass set to 25 u, melted the middle of the stack at 5000 K, held it at 3200 K for 4.5 ps, cooled it to 1400 K in 9 ps and then to 100 K, and relaxed it. r²SCAN at 500 eV (PAW, Γ point, dipole correction) then relaxed it for up to 12 steps, towards 0.12 eV/Å. Atoms tagged 0 stayed where the potentials put them, and those tagged 2 moved as one body. The undoped stacks' and crystalline oxides' values were calculated beforehand in the DFT code, with the same PAW files. A threshold shift is the vacuum step of a blank, which is the same stack with a layer of HfO₂, less this stack's.", "check_against_measurements": "This method missed its check: for six elements, differences between mean shifts were 0.32 V off, where 0.25 was allowed and predicting no change gives 0.44. That supports a large change's direction, and not its size. The other quantities are unchecked. No measured shift was compared for Ce. No measured shift was compared for Sn.", "limits": "There is no silicon channel, gate metal or fixed charge, and the layer was put at the interface by hand. The potentials have no explicit long-range electrostatics. PET-MAD's energies favour large dipoles more than r²SCAN's do, so it probably exaggerates differences between layers. The slab's free faces can set its gap. The melt's height is fixed by an assumed volume for each oxide, which the added thickness mostly repeats.", "note": "This is one small glass. Its step scatters from glass to glass by 0.6 to 1.2 V, depending on the layer, so only the mean of many is a prediction. A state's shares are as the DFT code divides it among the atoms, and another division would give other shares.", "zero_of_the_shifts": "The blank only adds HfO₂ to HfO₂, which should shift nothing, yet its vacuum step lies 0.26 ± 0.05 V from that of the stack with no layer, for an unknown cause. So the zero of these shifts is unsure by about that much, and those from the blank were mostly more negative than the measured ones. This layer's mean shift is negative from the blank and positive from the stack with no layer, so the calculation doesn't show which way it moves a threshold.", "threshold_shift_of_all_cells_V": {"mean": -0.17, "standard_error": 0.061, "cells": 120, "mean_from_the_stack_with_no_layer": 0.108}, "left_out_of_the_mean_because": "the gap was under 0.2 eV", "r2SCAN": {"vacuum_step_hafnia_less_silica_eV": -1.181, "slab_gap_eV": 0.093, "highest_filled_state_shares": {"Si": 0.01, "O": 0.95, "Hf": 0.01, "Sn": 0.02, "Ce": 0.01}, "lowest_empty_state_shares": {"Si": 0.01, "O": 0.95, "Hf": 0.02, "Sn": 0.01, "Ce": 0.01}, "threshold_shift_V": -0.424, "largest_force_left_eV_per_angstrom": 0.115, "dopants": {"Ce": {"effective_coordination_number": 4.72, "oxygen_bond_angstrom": 2.196, "share_of_its_oxygens_on_Si": 0.18, "share_of_its_oxygens_on_Hf": 0.73}, "Sn": {"effective_coordination_number": 4.58, "oxygen_bond_angstrom": 2.062, "share_of_its_oxygens_on_Si": 0.62, "share_of_its_oxygens_on_Hf": 0.19}}, "Si_O_Si_bridges": 36, "oxygens_on_one_Si": 23, "O_O_bonds": 0}, "structure_from_the_learned_potentials": {"cell_angstrom": [10.5, 10.5, 30.0], "elements": "Si Si O O Si O O Si O Si Si Si O O O O Si Si O O O O Si O O O O O Si O Si O O O O O Si O Si O Si O O O O O O O O O Si O Si Si Si Si O Si O O O O O Si Si O O O O O O Si O Hf O Hf O O O O O O O O O Hf O Hf Hf O O O O O O Hf Hf O Hf Hf O O O O O O Hf Hf O Hf Hf Hf O O Hf O Hf O O Hf O Hf O O Hf Hf O Hf O O O O O O Hf O O O O Hf O Hf O O O O Sn Sn O O O Ce O Sn O Sn Sn O O O Sn O O O O O Ce O", "tags": "011000010001101000101101010110100101011010111000000101110001111011010101222121111121211212211212111121122221112122212222222212112221112211221111111111111111111111111111", "positions_angstrom": [[4.136, 7.156, 6.683], [4.376, 9.438, 15.213], [4.304, 4.545, 11.32], [8.192, 3.64, 9.001], [0.783, 10.255, 6.335], [3.46, 0.611, 9.367], [5.888, 6.121, 8.901], [3.16, 5.114, 14.281], [10.328, 5.417, 8.28], [1.398, 2.364, 6.828], [1.23, 7.497, 6.254], [5.583, 2.559, 17.985], [4.546, 7.95, 15.741], [1.045, 3.868, 6.404], [2.471, 3.026, 10.22], [9.166, 0.664, 9.2], [3.33, 0.616, 7.759], [4.938, 7.411, 9.298], [1.538, 9.046, 15.716], [4.761, 0.127, 7.22], [0.047, 6.236, 15.814], [8.362, 2.557, 16.275], [5.347, 4.935, 7.879], [3.625, 1.397, 11.876], [4.253, 4.158, 8.788], [5.749, 2.556, 16.366], [7.31, 9.97, 7.436], [10.194, 7.577, 10.24], [8.075, 6.044, 12.3], [4.71, 5.647, 6.564], [8.632, 3.718, 10.527], [0.608, 2.029, 8.209], [0.932, 1.259, 5.699], [3.304, 9.665, 13.915], [3.703, 7.352, 8.242], [2.094, 5.647, 9.793], [5.804, 9.42, 7.504], [0.996, 8.906, 12.958], [1.636, 9.722, 14.217], [8.168, 1.87, 7.054], [10.457, 1.568, 9.657], [9.794, 10.191, 6.931], [3.852, 10.467, 16.311], [1.216, 1.399, 17.37], [8.701, 5.251, 11.004], [0.265, 6.257, 5.81], [1.03, 7.616, 7.883], [5.348, 8.243, 6.436], [2.071, 10.156, 7.353], [5.714, 8.797, 9.008], [7.937, 3.423, 7.428], [10.005, 2.839, 10.568], [8.584, 0.428, 7.678], [2.678, 1.465, 10.54], [3.134, 4.474, 9.956], [7.349, 6.14, 17.102], [6.418, 3.913, 7.251], [10.377, 4.962, 6.717], [2.784, 7.264, 5.826], [4.625, 7.187, 10.88], [6.42, 5.737, 12.341], [7.56, 2.975, 11.488], [4.279, 1.76, 18.507], [0.256, 6.779, 9.048], [4.86, 5.997, 11.982], [8.879, 5.567, 13.6], [2.973, 2.084, 7.13], [8.13, 7.645, 12.07], [0.846, 8.879, 5.484], [7.786, 7.529, 16.342], [8.918, 4.305, 6.473], [7.046, 3.292, 15.714], [3.408, 0.188, 24.452], [10.028, 7.185, 22.989], [5.894, 1.936, 22.689], [3.829, 8.866, 20.18], [5.892, 5.435, 22.696], [8.538, 5.762, 18.152], [1.006, 0.687, 14.4], [3.517, 5.691, 19.016], [9.497, 2.071, 18.843], [7.294, 4.111, 20.355], [0.643, 8.934, 22.696], [9.749, 3.701, 20.903], [0.641, 5.436, 22.702], [8.949, 5.487, 20.143], [0.342, 3.495, 16.264], [2.115, 1.936, 24.081], [8.216, 0.361, 18.165], [8.657, 3.684, 24.457], [8.618, 1.941, 22.493], [8.949, 0.178, 11.885], [2.406, 10.432, 19.627], [3.37, 1.943, 22.497], [4.555, 0.195, 20.964], [10.028, 3.685, 22.986], [0.332, 8.92, 20.101], [7.209, 6.573, 20.356], [5.576, 5.274, 19.94], [4.07, 6.741, 17.228], [5.893, 8.934, 22.694], [1.978, 7.581, 20.488], [6.835, 10.196, 16.975], [3.369, 8.933, 22.5], [3.406, 3.685, 24.455], [8.615, 5.434, 22.5], [2.114, 5.434, 24.086], [2.125, 5.597, 20.329], [5.948, 6.485, 17.907], [3.468, 1.846, 20.298], [2.114, 8.934, 24.084], [8.213, 2.343, 20.426], [8.657, 0.188, 24.447], [8.655, 7.185, 24.459], [7.363, 8.934, 24.082], [5.694, 9.019, 19.388], [10.031, 0.186, 22.98], [6.216, 3.684, 24.507], [3.366, 5.434, 22.499], [7.365, 1.936, 24.077], [3.405, 7.184, 24.454], [4.781, 0.186, 22.982], [6.218, 0.187, 24.507], [0.966, 3.684, 24.513], [0.598, 3.131, 18.326], [7.363, 5.434, 24.084], [9.756, 2.81, 13.866], [2.298, 10.169, 17.531], [0.968, 0.186, 24.507], [0.965, 7.187, 24.516], [6.215, 7.186, 24.509], [4.702, 7.097, 20.918], [8.946, 9.027, 18.938], [5.49, 4.106, 18.361], [4.777, 3.685, 22.982], [8.617, 8.931, 22.499], [4.56, 3.658, 20.875], [6.834, 3.115, 14.064], [0.643, 1.937, 22.694], [4.778, 7.183, 22.983], [3.421, 8.393, 18.203], [10.128, 1.572, 15.6], [10.281, 0.069, 20.944], [7.706, 0.353, 20.304], [1.157, 0.852, 10.515], [3.276, 5.539, 15.834], [10.368, 4.647, 14.593], [7.549, 9.493, 15.306], [9.152, 8.636, 14.456], [3.969, 3.693, 14.059], [1.98, 3.115, 19.783], [7.311, 8.72, 20.49], [0.866, 8.816, 18.178], [4.882, 10.019, 12.192], [9.83, 7.246, 20.862], [9.586, 8.911, 12.45], [5.139, 2.875, 12.787], [9.538, 10.375, 16.667], [7.114, 4.906, 16.049], [8.407, 0.663, 14.544], [8.186, 1.74, 12.931], [0.524, 5.203, 19.203], [6.099, 1.194, 12.525], [3.955, 6.21, 13.294], [6.921, 1.968, 18.701], [1.642, 4.923, 13.766], [10.101, 7.994, 16.582], [5.767, 9.702, 14.34]]}, "structure_after_r2SCAN": {"cell_angstrom": [10.5, 10.5, 30.0], "elements": "Si Si O O Si O O Si O Si Si Si O O O O Si Si O O O O Si O O O O O Si O Si O O O O O Si O Si O Si O O O O O O O O O Si O Si Si Si Si O Si O O O O O Si Si O O O O O O Si O Hf O Hf O O O O O O O O O Hf O Hf Hf O O O O O O Hf Hf O Hf Hf O O O O O O Hf Hf O Hf Hf Hf O O Hf O Hf O O Hf O Hf O O Hf Hf O Hf O O O O O O Hf O O O O Hf O Hf O O O O Sn Sn O O O Ce O Sn O Sn Sn O O O Sn O O O O O Ce O", "tags": "011000010001101000101101010110100101011010111000000101110001111011010101222121111121211212211212111121122221112122212222222212112221112211221111111111111111111111111111", "positions_angstrom": [[4.136, 7.156, 6.683], [3.98, 9.237, 15.006], [4.095, 4.469, 11.24], [8.192, 3.64, 9.001], [0.783, 10.255, 6.335], [3.46, 0.611, 9.367], [5.888, 6.121, 8.901], [2.781, 4.939, 14.068], [10.328, 5.417, 8.28], [1.398, 2.364, 6.828], [1.23, 7.497, 6.254], [4.942, 2.195, 17.691], [4.171, 7.753, 15.545], [1.045, 3.868, 6.404], [2.372, 2.987, 10.082], [9.166, 0.664, 9.2], [3.33, 0.616, 7.759], [4.938, 7.411, 9.298], [1.118, 8.814, 15.509], [4.761, 0.127, 7.22], [-0.152, 5.954, 15.677], [7.813, 2.052, 16.113], [5.347, 4.935, 7.879], [3.356, 1.347, 11.888], [4.253, 4.158, 8.788], [5.217, 2.202, 16.088], [7.31, 9.97, 7.436], [10.11, 7.579, 10.222], [7.776, 5.868, 12.282], [4.71, 5.647, 6.564], [8.581, 3.626, 10.529], [0.608, 2.029, 8.209], [0.932, 1.259, 5.699], [2.917, 9.454, 13.722], [3.703, 7.352, 8.242], [1.981, 5.638, 9.717], [5.804, 9.42, 7.504], [0.68, 8.64, 12.759], [1.265, 9.485, 14.011], [8.168, 1.87, 7.054], [10.436, 1.574, 9.63], [9.794, 10.191, 6.931], [3.403, 10.239, 16.107], [0.678, 1.144, 17.152], [8.582, 5.132, 11.067], [0.265, 6.257, 5.81], [1.03, 7.616, 7.883], [5.348, 8.243, 6.436], [2.071, 10.156, 7.353], [5.714, 8.797, 9.008], [7.937, 3.423, 7.428], [9.986, 2.806, 10.586], [8.584, 0.428, 7.678], [2.565, 1.442, 10.47], [3.027, 4.448, 9.859], [6.862, 5.844, 16.822], [6.418, 3.913, 7.251], [10.377, 4.962, 6.717], [2.784, 7.264, 5.826], [4.53, 7.119, 10.855], [6.147, 5.535, 12.36], [7.441, 2.832, 11.33], [3.636, 1.407, 18.227], [0.256, 6.779, 9.048], [4.625, 5.891, 11.938], [8.528, 5.425, 13.625], [2.973, 2.084, 7.13], [7.777, 7.443, 11.898], [0.846, 8.879, 5.484], [7.289, 7.172, 15.964], [8.918, 4.305, 6.473], [6.57, 2.924, 15.525], [2.752, -0.128, 24.16], [9.372, 6.869, 22.696], [5.238, 1.62, 22.396], [3.199, 8.569, 19.961], [5.236, 5.119, 22.404], [8.052, 5.547, 17.891], [0.622, 0.449, 14.187], [2.957, 5.405, 18.702], [8.896, 1.768, 18.558], [6.715, 3.787, 19.99], [-0.013, 8.618, 22.404], [9.168, 3.364, 20.586], [-0.015, 5.12, 22.41], [8.383, 5.184, 19.873], [-0.226, 3.251, 16.123], [1.459, 1.62, 23.788], [7.712, 0.062, 17.811], [8.001, 3.368, 24.165], [7.962, 1.625, 22.201], [8.672, -0.086, 11.724], [1.728, 10.119, 19.439], [2.714, 1.627, 22.204], [3.94, -0.099, 20.67], [9.372, 3.37, 22.693], [-0.239, 8.626, 19.79], [6.603, 6.221, 20.074], [4.985, 4.939, 19.653], [3.575, 6.541, 16.988], [5.237, 8.619, 22.401], [1.36, 7.265, 20.206], [6.366, 9.799, 16.638], [2.713, 8.618, 22.208], [2.75, 3.369, 24.163], [7.959, 5.119, 22.208], [1.458, 5.118, 23.793], [1.61, 5.285, 20.069], [5.45, 6.145, 17.631], [2.851, 1.546, 20.053], [1.458, 8.618, 23.792], [7.63, 2.041, 20.139], [8.001, -0.128, 24.155], [7.999, 6.87, 24.166], [6.707, 8.618, 23.789], [5.089, 8.751, 19.172], [9.375, -0.13, 22.688], [5.56, 3.368, 24.214], [2.709, 5.119, 22.206], [6.709, 1.62, 23.785], [2.749, 6.869, 24.161], [4.125, -0.13, 22.69], [5.562, -0.128, 24.214], [0.309, 3.368, 24.22], [-0.003, 2.876, 18.156], [6.707, 5.118, 23.791], [9.358, 2.585, 13.739], [1.798, 9.925, 17.276], [0.312, -0.129, 24.214], [0.309, 6.872, 24.224], [5.559, 6.87, 24.217], [4.066, 6.765, 20.608], [8.411, 8.73, 18.609], [4.819, 3.736, 18.078], [4.121, 3.369, 22.689], [7.961, 8.616, 22.206], [3.946, 3.343, 20.58], [6.471, 2.836, 13.884], [-0.013, 1.621, 22.401], [4.122, 6.867, 22.69], [2.864, 8.159, 17.969], [9.758, 1.29, 15.394], [9.494, -0.212, 20.603], [7.115, 0.048, 19.922], [1.085, 0.775, 10.462], [2.796, 5.361, 15.622], [10.046, 4.411, 14.428], [7.151, 9.148, 14.977], [8.808, 8.4, 14.168], [3.656, 3.561, 13.918], [1.411, 2.864, 19.568], [6.793, 8.326, 20.169], [0.352, 8.542, 17.911], [4.566, 9.879, 11.99], [9.183, 6.979, 20.552], [9.349, 8.609, 12.075], [4.81, 2.694, 12.656], [9.093, 10.077, 16.392], [6.672, 4.508, 15.901], [8.001, 0.402, 14.318], [7.86, 1.491, 12.692], [-0.045, 4.922, 18.99], [5.836, 1.037, 12.195], [3.599, 6.086, 13.162], [6.3, 1.608, 18.415], [1.281, 4.678, 13.512], [9.644, 7.69, 16.299], [5.357, 9.504, 14.084]]}, "run_times": ["melt and quench of 2 cells with the learned potential PET-MAD, 64 runs (168 atoms): 2,030 to 7,468 s each on 4 vCPUs (AMD EPYC, Intel Xeon).", "r²SCAN relaxation, 128 runs (168 atoms): 374 to 7,427 s each on 16 vCPUs (AMD EPYC, Intel Xeon).", "HSE06 single point, 3 runs (168 atoms): 549 to 1,929 s each on 16 vCPUs (AMD EPYC, Intel Xeon)."]}